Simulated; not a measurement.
{"formula": "Y4Zr3O12", "space_group": "P-1", "property": "elastic stiffness", "method": {"name": "r²SCAN, from the stresses under strains of about 1% with the atoms relaxed, at 0 K", "program": "dft", "known_error": "In our tests of r²SCAN on semiconductors and insulators without moments, the bulk modulus was typically 6% from the measured one (167 crystals), and the shear modulus 4%, mostly too high (57)."}, "notes": ["The constants are the independent ones, in Voigt's notation, with x along a and y in the plane of a and b.", "The first three moduli are a polycrystal's, as Hill's means of Reuss's and Voigt's bounds, and they give the sound speeds and the Debye temperature. The hydrostatic bulk modulus is a single crystal's, in the limit of zero pressure. The minimum conductivity is Cahill's estimate of what vibrations alone would carry in the same solid fully disordered, at high temperature, and isn't the crystal's.", "An elastically stable crystal can still have unstable vibrations.", "The remaining notes are on the crystal's structure and ground state.", "The gap in r²SCAN is typically 20 to 30% too narrow, by our tests."], "caution": "The crystal's structure or ground state is in some doubt; see the notes after the results.", "structure": {"cell": {"a": 6.362, "b": 6.443, "c": 12.768, "alpha": 99.29, "beta": 99.25, "gamma": 99.33}, "sites": [["Y", "2i", 0.1129, 0.134, 0.4015], ["Y", "2i", 0.1914, 0.3898, 0.6819], ["Y", "2i", 0.2034, 0.3897, 0.1813], ["Y", "2i", 0.3584, 0.6948, 0.9479], ["Zr", "2i", 0.1079, 0.1434, 0.9056], ["Zr", "2i", 0.3528, 0.6733, 0.4471], ["Zr", "2i", 0.4913, 0.9933, 0.7469], ["O", "2i", 0.0648, 0.8321, 0.9621], ["O", "2i", 0.0717, 0.4146, 0.8423], ["O", "2i", 0.0899, 0.8187, 0.4614], ["O", "2i", 0.0931, 0.4333, 0.3423], ["O", "2i", 0.1804, 0.0562, 0.7158], ["O", "2i", 0.1839, 0.0353, 0.2048], ["O", "2i", 0.3144, 0.4046, 0.029], ["O", "2i", 0.3275, 0.4231, 0.5336], ["O", "2i", 0.4224, 0.0758, 0.9056], ["O", "2i", 0.426, 0.6966, 0.2934], ["O", "2i", 0.4278, 0.6833, 0.7787], ["O", "2i", 0.4717, 0.1112, 0.4107]], "relaxed_in": "r²SCAN", "starting_structure": "a calculated one from the Materials Project"}, "values": {"bulk_modulus_GPa": 171, "shear_modulus_GPa": 78.1, "young_modulus_GPa": 203, "poisson_ratio": 0.3, "elastically_stable": true, "elastic_constants_GPa": {"C11": 292, "C12": 135, "C13": 125, "C22": 238, "C23": 120, "C33": 256, "C44": 89.3, "C55": 86.0, "C66": 90.5, "C14": -8.5, "C15": 4.1, "C16": -0.4, "C24": 8.6, "C25": -9.1, "C26": -0.7, "C34": 2.7, "C35": 19.9, "C36": -14.0, "C45": -2.2, "C46": 3.0, "C56": 6.1}, "density_g_per_cm3": 5.45, "hydrostatic_bulk_modulus_GPa": 170, "bulk_modulus_bounds_GPa": [170, 172], "shear_modulus_bounds_GPa": [75.9, 80.2], "universal_anisotropy_index": 0.3, "bulk_over_shear_modulus": 2.19, "young_moduli_along_x_y_z_GPa": [197, 152, 172], "linear_compressibilities_along_x_y_z_per_TPa": [1.44, 2.27, 2.19], "longitudinal_sound_speed_km_per_s": 7.1, "transverse_sound_speed_km_per_s": 3.78, "mean_sound_speed_km_per_s": 4.23, "debye_temperature_K": 533, "minimum_lattice_thermal_conductivity_W_per_m_K": 1.5}, "ground_state": {"method": "r²SCAN", "program": "dft", "energy_above_hull_meV_per_atom": 7, "magnetic_order": "none"}, "notes_on_the_results": {"notes": ["The remaining notes are on the crystal's structure and ground state.", "The crystal lies 7 meV per atom above another structure of this formula, one from the Materials Project in space group P-1 too but with its atoms arranged differently."]}, "run_times": {"this_property": ["r²SCAN relaxation in a fixed cell for the elastic constants, 13 runs (38 atoms, 40 k-points): from 30 s (3 steps) to 82 s (6 steps) on 16 vCPUs, summing to 9.2 min."]}}